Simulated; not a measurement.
{"formula": "Ti3TeSe6", "space_group": "P-3m1", "property": "plasma frequency and Fermi velocity", "method": {"name": "r²SCAN+rVV10", "program": "The DFT code and BoltzTraP2 26.3.1", "known_error": "In our tests on 28 metals, its plasma frequencies missed the measured ones by 13% in the median and were mostly too high, most of all in the magnets Fe and FeSn, at 1.7 and 2.6 times the measured."}, "notes": ["BoltzTraP2 interpolated the bands from 294 irreducible k-points. The sums over the Fermi surface are at 300 K, without spin–orbit coupling. The plasma frequency is Drude's, unscreened. All electrons are taken to have one mean free path λ, which isn't calculated. Correlations that make electrons heavier are left out.", "These are the figures of the magnetic order that is given, and can change much with that order."], "caution": "The crystal's structure or ground state is in some doubt; see the notes after the results.", "values": {"plasma_frequency_eV": 3.48, "rms_fermi_velocity_1e5_m_per_s": 5.97, "resistivity_times_mean_free_path_1e-16_ohm_m2": 31.3, "lowest_plasma_frequency_eV": 0.52, "highest_plasma_frequency_eV": 4.24, "resistivity_times_mean_free_path_along_best_axis_1e-16_ohm_m2": 21.2, "resistivity_times_mean_free_path_along_worst_axis_1e-16_ohm_m2": 578, "spin_polarisation_of_current_percent": 4}, "structure": {"cell": {"a": 3.489, "c": 22.381}, "sites": [["Ti", "1a", 0, 0, 0], ["Ti", "2c", 0, 0, 0.2745], ["Te", "1b", 0, 0, 0.5], ["Se", "2d", "1/3", "2/3", 0.069], ["Se", "2d", "1/3", "2/3", 0.3436], ["Se", "2d", "1/3", "2/3", 0.7946]], "relaxed_in": "r²SCAN+rVV10", "starting_structure": "a calculated one from the Open Quantum Materials Database"}, "ground_state": {"method": "r²SCAN+rVV10", "program": "dft", "energy_above_hull_meV_per_atom": 88, "magnetic_order": "ferromagnetic", "kind_of_order_is_decided_in_this_method": false}, "notes_on_the_results": {"notes": ["The plasma frequency is 4.24 eV in the ab plane and 0.52 along c, with a root mean square of 3.48.", "The resistivity times λ is 21.2 × 10⁻¹⁶ Ω m² in the ab plane and 578 along c, with a harmonic mean of 31.3.", "The mean plasma frequency is 2.51 eV for the majority spin and 2.41 eV for the minority spin, which add in squares. In these sums the two spins have 0.10 and 0.20 states per eV and atom, with root-mean-square velocities of 7.43 and 5.08 × 10⁵ m/s. With one relaxation time, the current's spin polarisation is 4%, in favour of the majority spin.", "The remaining notes are on the crystal's structure and ground state.", "The magnetic order is undecided, since the lowest states are too close to rank with confidence. DFT often gives a metal weak moments that the real one lacks, so this one's may not be real."]}, "run_times": {"this_property": ["r²SCAN+rVV10 single point with band energies, 5 runs (10 atoms, 450 k-points, spin-polarised): from 16 s (bands at 48 k-points) to 46 s (bands at 320 k-points) on 16 vCPUs (AMD EPYC), summing to 2.5 min.", "BoltzTraP2, band interpolation and Boltzmann transport, 3 runs (10 atoms, 22 bands): from 16 s (48 irreducible k-points) to 24 s (294 irreducible k-points) on 4 vCPUs (AMD EPYC), summing to 62 s.", "Together these used 44 vCPU-minutes."]}}